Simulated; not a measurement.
{"material": "Pnma ZrGe(010) on P2₁/c MoO₂(10-1)", "family": "joints between two conductors", "design": {"substrate": "MoO2", "film": "ZrGe", "fit": 1}, "method": "One abrupt interface between two stoichiometric slabs in vacuum, at 0 K, with the film strained to the substrate. Indices are on the axes of each space group's standard setting. Each crystal was relaxed beforehand in r²SCAN+rVV10 in VASP. The learned potential PET-MAD ranked its faces and endings, and with D3 chose the arrangement, and but for magnetic metals and some other magnets set the film's thinning and inner displacements and each slab's far face, which DFT holds as they are. r²SCAN+rVV10 in our DFT code (PAW, 480 eV, dipole correction) relaxed up to 6 Å on each side of the interface, and the same atoms of each slab alone, for up to three pairs of endings. The values are those of the pair with the highest work of separation less the cost of its two cuts, which is the potential's less what the bare slabs gain in DFT.", "check_against_measurements": {"summary": "The works were compared with published values for 30 pairs. The 6 pairs of solid elements, whose values rest on estimated surface energies, were 0.27 J/m² off (root mean square), but the 24 of a metal on a carbide, nitride or boride, mostly measured as liquid drops and then raised by 28% (the median by which the solid metals' calculated surface energies exceed their liquids' measured surface tensions), were 1.3 J/m² too high on average, and their differences hardly beat predicting none (1.15 against 1.26 J/m²). The work functions of 41 faces, nearly all of elements, were 0.31 eV off, and 0.11 eV too low on average. Works between other compounds, and the distance, are unchecked. About a fifth of the library was added after this comparison: most of its magnets, ordered alloys and semimetals, every crystal of over 24 atoms, and those with Pr, Nd or a noble gas.", "properties": {"work of separation": {"bar": "missed, with an error in a change of 1.18 J/m², against a bar of 0.45 and 1.44 for predicting no change", "least_change_taken_as_resolved": "1.45 J/m²"}, "contact potential": {"bar": "missed, with an error in a change of 0.41 eV, against a bar of 0.30 and 0.82 for predicting no change", "least_change_taken_as_resolved": "0.45 eV"}}}, "warnings": ["Nothing tests whether the two crystals would react, or whether this interface could be grown. Other faces, endings or oxygen contents can give very different values."], "caution": "Some of these results are doubtful; see the notes after them.", "substrate": {"formula": "MoO2", "space_group": "P2_1/c", "lattice_lengths_A": [5.534, 4.865, 5.636], "face": "(10-1)", "cells_in_the_ending": 1, "outer_planes_before_relaxing": "O₂, Mo₂ at 1.1 Å, O₂ at 2.2 Å, O₂ at 2.5 Å", "bare_work_function_eV": 4.83}, "film": {"formula": "ZrGe", "space_group": "Pnma", "lattice_lengths_A": [7.081, 3.903, 5.399], "face": "(010)", "cells_in_the_ending": 1, "outer_planes_before_relaxing": "Zr₂Ge₂, Zr₂Ge₂ at 2.0 Å", "note": "The lattice lengths are the unstrained crystal's, and the bare levels the strained film's.", "bare_work_function_eV": 3.65}, "fit": "2 cells of ZrGe(010) on 3 of MoO₂(10-1), with [001] along [101], in 81.3 Å² and 138 atoms; the film is strained by +3.1% and +3.1% in the plane and −2.3% along its normal", "values": {"work_of_separation_J_per_m2": 2.04, "shortest_distance_across_A": 1.99, "contact_potential_eV": -1.18}, "standard_errors": {}, "definitions": {"work_of_separation_J_per_m2": "The energy to part the interface into two relaxed slabs, with the film still strained.", "shortest_distance_across_A": "The shortest distance between an atom of the substrate and one of the film.", "contact_potential_eV": "The film's work function less the substrate's, on the bare faces that join."}, "search": ["the learned potential PET-MAD, with D3's dispersion, relaxed 64 placings of 2 pairs of endings, and has a work of separation of 1.90 J/m² for this one", "MoO₂ ends, before relaxing and in one cell of its face, in O₂, Mo₂ at 1.1 Å, O₂ at 2.2 Å, O₂ at 2.5 Å", "ZrGe ends, before relaxing and in one cell of its face, in Zr₂Ge₂, Zr₂Ge₂ at 2.0 Å"], "other_endings": ["in the same DFT with ZrGe ending in ZrGe, Zr₂Ge₂ at 2.0 Å, which ranks 0.51 J/m² behind: contact potential −0.95 eV and work of separation 1.68 J/m² (its joined cell's furthest atom, of Zr, moved 1.05 Å; less sure, for a rearranged bare slab)"], "bonding": "shortest distance across 1.99 Å (Zr–O, the film's atom first); contacts within 1.17 times their covalent radii and 0.7 Å of both atoms' shortest: Zr–O 9.8 per nm² at 1.99–2.48 Å, Ge–O 1.2 per nm² at 2.04 Å, Ge–Mo 6.2 per nm² at 2.56–2.84 Å", "structure": {"cell_A": [[0.0, 5.569, 0.0], [-14.595, 0.0, 0.0], [0.0, 0.0, 38.4]], "symbols": "O O Mo Mo O O O O Mo Mo O O O O Mo Mo O O O O Mo Mo O O O O Mo Mo O O O O Mo Mo O O O O Mo Mo O O O O Mo Mo O O O O Mo Mo O O O O Mo Mo O O O O Mo Mo O O O O Mo Mo O O O O Mo Mo O O O O Mo Mo O O O O Mo Mo O O Zr Zr Ge Ge Zr Zr Ge Ge Zr Zr Ge Ge Zr Zr Ge Ge Zr Zr Ge Ge Zr Zr Ge Ge Zr Zr Ge Ge Zr Zr Ge Ge Zr Zr Ge Ge Zr Zr Ge Ge Zr Zr Ge Ge Zr Zr Ge Ge", "substrate_atoms": 90, "positions_from_the_learned_potential_A": [[-7.23, 3.88, 7.6], [-6.73, 1.2, 7.9], [-7.28, 5.24, 8.92], [-7.23, 2.65, 9.06], [-8.39, 1.17, 9.79], [-8.43, 3.98, 9.95], [-5.94, 5.32, 10.21], [-5.86, 2.63, 10.34], [-9.72, 1.04, 11.32], [-4.91, 4.14, 11.45], [-8.76, 2.56, 12.3], [-8.65, 5.42, 12.46], [-6.24, 1.2, 12.64], [-6.33, 4.05, 12.8], [-7.34, 2.47, 13.7], [-7.26, 0.0, 13.87], [-8.32, 4.0, 14.73], [-8.46, 1.28, 14.84], [-5.97, 2.56, 15.12], [-5.86, 5.44, 15.25], [-9.71, 3.9, 16.16], [-4.88, 1.37, 16.27], [-8.74, 5.43, 17.14], [-8.52, 2.65, 17.16], [-6.18, 3.93, 17.54], [-6.21, 1.11, 17.78], [-7.4, 5.08, 18.59], [-7.26, 2.63, 18.61], [-8.35, 1.06, 19.58], [-8.8, 3.77, 19.45], [-2.36, 3.88, 7.6], [-1.86, 1.2, 7.9], [-2.42, 5.24, 8.92], [-2.36, 2.65, 9.06], [-3.52, 1.17, 9.79], [-3.56, 3.98, 9.95], [-1.08, 5.32, 10.21], [-1.0, 2.63, 10.34], [-4.85, 1.04, 11.32], [-0.04, 4.14, 11.45], [-3.9, 2.56, 12.3], [-3.78, 5.42, 12.46], [-1.38, 1.2, 12.64], [-1.46, 4.05, 12.8], [-2.47, 2.47, 13.7], [-2.39, 0.0, 13.87], [-3.43, 3.99, 14.71], [-3.54, 1.26, 14.87], [-1.1, 2.66, 15.11], [-0.98, 5.52, 15.24], [-4.81, 3.84, 16.12], [-14.58, 1.49, 16.25], [-3.82, 5.35, 17.12], [-3.67, 2.65, 17.24], [-1.22, 4.13, 17.53], [-1.28, 1.29, 17.78], [-2.49, 5.32, 18.44], [-2.29, 2.9, 18.66], [-3.18, 1.28, 19.52], [-3.72, 4.04, 19.56], [-12.09, 3.88, 7.6], [-11.59, 1.2, 7.9], [-12.15, 5.24, 8.92], [-12.09, 2.65, 9.06], [-13.25, 1.17, 9.79], [-13.29, 3.98, 9.95], [-10.81, 5.32, 10.21], [-10.73, 2.63, 10.34], [-14.59, 1.04, 11.32], [-9.77, 4.14, 11.45], [-13.63, 2.56, 12.3], [-13.51, 5.42, 12.46], [-11.11, 1.2, 12.64], [-11.19, 4.05, 12.8], [-12.2, 2.47, 13.7], [-12.12, 0.0, 13.87], [-13.16, 4.01, 14.67], [-13.29, 1.29, 14.82], [-10.9, 2.62, 15.17], [-10.77, 5.49, 15.3], [-14.49, 3.96, 16.08], [-9.75, 1.43, 16.27], [-13.47, 5.53, 17.01], [-13.38, 2.76, 17.2], [-11.07, 4.26, 17.64], [-10.86, 1.63, 18.32], [-12.25, 0.08, 18.54], [-12.29, 3.25, 18.84], [-13.27, 1.6, 19.54], [-13.73, 4.64, 19.41], [-2.36, 5.14, 30.49], [-6.01, 3.51, 30.49], [-1.35, 2.39, 30.8], [-5.0, 0.68, 30.8], [-7.08, 0.87, 28.82], [-3.44, 2.2, 28.82], [-8.06, 3.79, 28.74], [-4.41, 4.85, 28.74], [-2.38, 5.0, 26.86], [-6.04, 3.65, 26.86], [-1.44, 2.07, 26.88], [-5.09, 1.01, 26.87], [-7.18, 0.86, 24.98], [-3.4, 2.23, 25.01], [-8.1, 3.77, 24.97], [-4.36, 4.85, 25.05], [-2.38, 4.93, 23.13], [-6.01, 3.7, 23.27], [-1.43, 1.95, 22.93], [-5.1, 1.04, 23.27], [-6.92, 0.88, 21.19], [-3.67, 2.38, 21.19], [-6.38, 3.72, 20.7], [-4.33, 5.18, 21.27], [-9.66, 5.14, 30.49], [-13.31, 3.51, 30.49], [-8.65, 2.39, 30.8], [-12.29, 0.68, 30.8], [-14.38, 0.87, 28.82], [-10.74, 2.2, 28.82], [-0.76, 3.79, 28.74], [-11.7, 4.85, 28.74], [-9.68, 5.0, 26.86], [-13.33, 3.65, 26.86], [-8.73, 2.07, 26.88], [-12.39, 1.01, 26.87], [-14.38, 0.84, 24.94], [-10.74, 2.16, 24.93], [-0.72, 3.75, 24.96], [-11.72, 4.8, 24.91], [-9.71, 5.05, 23.09], [-13.39, 3.58, 22.99], [-8.75, 2.2, 22.87], [-12.32, 0.99, 22.94], [-14.15, 0.48, 20.93], [-9.91, 2.31, 20.18], [-0.95, 3.5, 21.0], [-11.41, 4.73, 20.97]], "relaxed_positions_A": [[-7.23, 3.88, 7.6], [-6.73, 1.2, 7.9], [-7.28, 5.24, 8.92], [-7.23, 2.65, 9.06], [-8.39, 1.17, 9.79], [-8.43, 3.98, 9.95], [-5.94, 5.32, 10.21], [-5.86, 2.63, 10.34], [-9.72, 1.04, 11.32], [-4.91, 4.14, 11.45], [-8.76, 2.56, 12.3], [-8.65, 5.42, 12.46], [-6.24, 1.2, 12.64], [-6.33, 4.05, 12.8], [-7.34, 2.47, 13.7], [-7.26, 0.0, 13.87], [-8.31, 4.0, 14.74], [-8.45, 1.29, 14.86], [-5.96, 2.58, 15.12], [-5.84, 5.45, 15.26], [-9.73, 3.92, 16.18], [-4.88, 1.4, 16.28], [-8.73, 5.46, 17.15], [-8.53, 2.67, 17.18], [-6.14, 3.96, 17.59], [-6.21, 1.17, 17.75], [-7.4, 5.11, 18.57], [-7.24, 2.69, 18.62], [-8.32, 1.12, 19.56], [-8.8, 3.81, 19.46], [-2.36, 3.88, 7.6], [-1.86, 1.2, 7.9], [-2.42, 5.24, 8.92], [-2.36, 2.65, 9.06], [-3.52, 1.17, 9.79], [-3.56, 3.98, 9.95], [-1.08, 5.32, 10.21], [-1.0, 2.63, 10.34], [-4.85, 1.04, 11.32], [-0.04, 4.14, 11.45], [-3.9, 2.56, 12.3], [-3.78, 5.42, 12.46], [-1.38, 1.2, 12.64], [-1.46, 4.05, 12.8], [-2.47, 2.47, 13.7], [-2.39, 0.0, 13.87], [-3.42, 3.99, 14.72], [-3.53, 1.28, 14.88], [-1.08, 2.67, 15.09], [-0.97, 5.53, 15.24], [-4.81, 3.86, 16.12], [-14.59, 1.51, 16.24], [-3.81, 5.36, 17.11], [-3.67, 2.67, 17.24], [-1.24, 4.13, 17.51], [-1.3, 1.34, 17.75], [-2.49, 5.35, 18.43], [-2.29, 2.94, 18.65], [-3.17, 1.31, 19.52], [-3.68, 4.08, 19.58], [-12.09, 3.88, 7.6], [-11.59, 1.2, 7.9], [-12.15, 5.24, 8.92], [-12.09, 2.65, 9.06], [-13.25, 1.17, 9.79], [-13.29, 3.98, 9.95], [-10.81, 5.32, 10.21], [-10.73, 2.63, 10.34], [-14.59, 1.04, 11.32], [-9.77, 4.14, 11.45], [-13.63, 2.56, 12.3], [-13.51, 5.42, 12.46], [-11.11, 1.2, 12.64], [-11.19, 4.05, 12.8], [-12.2, 2.47, 13.7], [-12.12, 0.0, 13.87], [-13.15, 4.0, 14.68], [-13.28, 1.3, 14.83], [-10.88, 2.64, 15.16], [-10.76, 5.51, 15.29], [-14.5, 3.97, 16.08], [-9.76, 1.45, 16.29], [-13.49, 5.53, 17.01], [-13.39, 2.77, 17.21], [-11.07, 4.26, 17.65], [-10.89, 1.61, 18.29], [-12.29, 0.08, 18.53], [-12.33, 3.27, 18.82], [-13.31, 1.61, 19.51], [-13.78, 4.64, 19.39], [-2.3, 5.06, 30.54], [-5.95, 3.44, 30.53], [-1.29, 2.32, 30.84], [-4.93, 0.61, 30.84], [-7.02, 0.8, 28.86], [-3.37, 2.13, 28.86], [-7.99, 3.72, 28.78], [-4.34, 4.78, 28.78], [-2.32, 4.93, 26.9], [-5.97, 3.57, 26.9], [-1.37, 2.0, 26.92], [-5.02, 0.93, 26.91], [-7.11, 0.79, 25.04], [-3.35, 2.19, 25.05], [-8.03, 3.68, 24.99], [-4.3, 4.84, 25.09], [-2.34, 4.87, 23.14], [-5.91, 3.6, 23.31], [-1.36, 1.89, 22.98], [-5.05, 0.93, 23.29], [-6.9, 0.97, 21.19], [-3.62, 2.26, 21.27], [-6.54, 3.82, 20.81], [-4.33, 5.08, 21.25], [-9.59, 5.06, 30.54], [-13.24, 3.44, 30.53], [-8.58, 2.32, 30.84], [-12.23, 0.61, 30.84], [-14.31, 0.8, 28.86], [-10.67, 2.13, 28.86], [-0.69, 3.72, 28.78], [-11.64, 4.78, 28.78], [-9.62, 4.93, 26.9], [-13.27, 3.57, 26.9], [-8.67, 2.0, 26.92], [-12.32, 0.93, 26.91], [-14.31, 0.73, 24.98], [-10.67, 2.08, 24.97], [-0.67, 3.64, 24.97], [-11.64, 4.74, 24.94], [-9.62, 4.96, 23.12], [-13.3, 3.52, 23.02], [-8.75, 2.12, 22.92], [-12.26, 0.91, 22.96], [-14.08, 0.45, 20.96], [-9.93, 2.34, 20.17], [-0.92, 3.45, 21.06], [-11.38, 4.79, 21.02]], "largest_force_eV_per_A": 0.063}, "notes_on_the_results": {"warnings": ["The joined cell has rearranged, moving an atom of Ge in ZrGe by 1.5 Å, and another search could end elsewhere.", "Alone, the slab of MoO₂ has rearranged, moving an atom of O by 1.2 Å. Its bare levels are that slab's, and the work is measured against it."]}, "run_times": ["structure search with the learned potential PET-MAD and D3 (138 atoms): 320 s on 16 vCPUs (Intel Xeon).", "r²SCAN+rVV10 relaxation of a slab in our DFT code, 5 runs (48 to 138 atoms): 94 to 870 s each on 16 vCPUs (Intel Xeon).", "r²SCAN+rVV10 single point of a slab in our DFT code, 5 runs (48 to 138 atoms): 25 to 264 s each on 16 vCPUs (AMD EPYC, Intel Xeon)."]}